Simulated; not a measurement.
{"formula": "CaMgSi2O6", "space_group": "C2/c", "property": "relaxed structure and ground state", "method": {"name": "LDA", "program": "dft", "in_general": "The crystal is relaxed with density functional theory in a plane-wave PAW code, using LDA, the local density approximation, with spin. DFT starts from a learned potential's guess (PET-MAD or PET-OMat) where that lies near the starting structure, and from the starting structure too where the guess goes far. A few collinear magnetic orders are tried wherever a moment survives, and the relaxation keeps the starting symmetry unless such an order lowers it. All this is at 0 K, for perfectly ordered crystals, without zero-point energy, spin–orbit coupling, a Hubbard U or long-range dispersion forces.", "caveats": ["Its PAW files were made for PBE, and in tests two programs' LDA formation energies typically differed by 0.01 eV per atom, and by 0.02 in oxides."]}, "structure": {"cell": {"a": 9.653, "b": 8.758, "c": 5.202, "beta": 105.75}, "sites": [["Ca", "4e", 0, 0.1975, 0.25], ["Mg", "4e", 0, 0.59, 0.25], ["Si", "8f", 0.2134, 0.095, 0.7695], ["O", "8f", 0.1146, 0.4108, 0.1422], ["O", "8f", 0.1377, 0.2538, 0.6752], ["O", "8f", 0.1476, 0.0198, 0.0054]], "relaxed_in": "LDA", "starting_structure": "a measured one from the Crystallography Open Database", "before_relaxation": {"space_group": "C2/c", "cell": {"a": 9.74, "b": 8.917, "c": 5.25, "beta": 105.87}, "sites": [["Ca", "4e", 0, 0.1985, 0.25], ["Mg", "4e", 0, 0.5919, 0.25], ["Si", "8f", 0.2138, 0.0932, 0.7706], ["O", "8f", 0.1155, 0.4131, 0.1419], ["O", "8f", 0.1391, 0.2502, 0.6822], ["O", "8f", 0.1493, 0.0174, 0.0046]]}}, "values": {"volume_Å3_per_atom": 10.58, "density_g_per_cm3": 3.4, "formation_energy_eV_per_atom": -3.294, "band_gap_eV": 5.32, "least_direct_gap_eV": 5.32, "magnetic_order": "none"}, "measured": ["Measured at an unlisted temperature: a = 9.740 Å, b = 8.917 Å, c = 5.250 Å and β = 105.87° (Thompson and Downs, American Mineralogist, 2007; COD 1000007). The relaxed volume is 3.5% smaller. In the measured cell, the relaxed fractional coordinates put every atom within 0.05 Å of its measured place."], "notes_on_the_results": {"notes": ["Relaxed CaMgSi₂O₆: space group C2/c, 20 atoms in the primitive cell, 10.58 Å³ per atom, 3.40 g/cm³", "Neighbours: Ca has 8 O at 2.30 to 2.66 Å. Mg has 6 O (2 at 2.02, 2 at 2.04 and 2 at 2.08 Å) [MgO₆ octahedron, angles 82 to 95°]. Si has 4 O at 1.59 to 1.68 Å [SiO₄ tetrahedron, angles 103 to 118°]. O1 has 1 Si at 1.60 Å, 2 Mg at 2.04 and 2.08 Å and 1 Ca at 2.32 Å. O2 has 1 Si at 1.59 Å, 1 Mg at 2.02 Å and 1 Ca at 2.30 Å. O3 has 2 Si at 1.66 and 1.68 Å (135° apart) and 2 Ca at 2.53 and 2.66 Å. The shortest Mg–Mg distance is 3.04 Å, Ca–Si 3.05 Å, Si–Si 3.09 Å, Mg–Si 3.19 Å and Ca–Mg 3.20 Å.", "Formation energy: −3.294 eV per atom, from fcc Ca (space group Fm-3m), hcp Mg (space group P6_3/mmc), Si (space group Fd-3m) and O₂ molecules.", "Magnetism: no moments survive from a start with parallel spins.", "Band gap (LDA): 5.32 eV, direct, at Γ."]}, "run_times": {"this_calculation": ["LDA single point, 2 runs (20 atoms): 11 s (175 k-points) and 22 s (45 k-points, spin-polarised) on 4 vCPUs.", "LDA relaxation (20 atoms, 45 k-points, 8 steps): 50 s on 4 vCPUs (AMD EPYC).", "LDA single point with band energies (20 atoms, 45 k-points, bands at 105 k-points): 8 s on 16 vCPUs (Intel Xeon).", "LDA single point with band energies (20 atoms, 45 k-points, bands at 6 k-points): 5 s on 4 vCPUs (AMD EPYC).", "Together these used 8.0 vCPU-minutes."]}}